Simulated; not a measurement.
{"formula": "SiH2Se", "space_group": "Pnna", "property": "orbital make-up of the electronic states", "method": {"name": "r²SCAN+rVV10, with Löwdin's projections of the states", "program": "our DFT code", "known_error": "In our tests on 61 crystals, our DFT code and VASP agreed within 0.05 eV on a centre and 1 point on a share nine times in ten, but another choice of orbitals often changes a share by 10 to 60% of itself, and typically moves a centre by 0.1 eV, or by 0.3 for an early metal's d and 0.7 for a metal's p."}, "notes": ["Our DFT code projects the states on free atoms' orbitals, made orthogonal by Löwdin's method, and our own script averages over energy, so counts and shares are approximate.", "A shell's centre is the mean energy of the middle 80% of its filled states, over all its element's atoms, and its marks are the means around their 10% and 90% points. Its count includes its share of the bonds, so a formally empty shell has one too.", "Energies are from the valence-band top, and states are counted down to −12 eV, or −17 for Si 3p and Se 4p. A shell may have gaps between its marks, so its centre is a mean and needn't be a level. Weight in a distant band can pull a mark far out, and the centre too.", "The shares of the highest filled and the lowest empty state are means over any states that are degenerate with them. Those within 0.3 eV can differ, since a flatter band nearby can outweigh that state.", "The rest of the states lies in shells that aren't named, such as most elements' outer s, or in no orbital, as between the atoms.", "These states are calculated without spin–orbit coupling, which would split Se 4p.", "The remaining notes are on the crystal's structure and ground state.", "The gap in r²SCAN+rVV10 is typically 20 to 30% too narrow, by our tests."], "values": {"filled_shells": {"Si 3p": {"electrons_per_atom": 2.3, "centre_eV": null, "lower_mark_eV": null, "upper_mark_eV": -2.4}, "H 1s": {"electrons_per_atom": 1.1, "centre_eV": -4.28, "lower_mark_eV": -7.9, "upper_mark_eV": -1.9}, "Se 4p": {"electrons_per_atom": 4.5, "centre_eV": -2.06, "lower_mark_eV": -5.4, "upper_mark_eV": -0.5}}, "shares_within_0.3_eV_of_the_valence_band_top_percent": {"Se 4p": 93, "H 1s": 4, "Si 3p": 1, "the rest": 2}, "shares_within_0.3_eV_of_the_conduction_band_bottom_percent": {"Si 3p": 30, "Se 4p": 27, "H 1s": 5, "the rest": 38}, "shares_of_the_highest_filled_state_percent": {"Se 4p": 95, "H 1s": 4, "the rest": 1}, "shares_of_the_lowest_empty_state_percent": {"Se 4p": 33, "Si 3p": 25, "H 1s": 3, "the rest": 39}}, "structure": {"cell": {"a": 6.268, "b": 4.422, "c": 10.431}, "sites": [["Si", "4c", 0.25, 0, 0.1294], ["H", "8e", 0.1276, 0.2144, 0.0487], ["Se", "4d", 0.4975, 0.25, 0.25]], "relaxed_in": "r²SCAN+rVV10", "starting_structure": "a calculated one from the Alexandria database"}, "ground_state": {"method": "r²SCAN+rVV10", "program": "our DFT code", "energy_above_hull_meV_per_atom": 7, "magnetic_order": "none"}, "notes_on_the_results": {"notes": ["Part of Si 3p lies far down, among the s bands, which pull its lower mark down to −10.5 eV, and can pull its centre too, which comes out at −4.02 eV, so neither is given as a value."]}, "run_times": {"this_property": ["Our DFT code, r²SCAN+rVV10 single point with density of states (16 atoms, 72 k-points, 702-point k-mesh for the density of states): 11 s on 16 vCPUs (AMD EPYC)."]}}